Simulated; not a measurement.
{"formula": "RaPb2As2", "space_group": "R-3m", "property": "Bader charges", "method": {"name": "r²SCAN+rVV10, with Bader's analysis of the density", "program": "our DFT code", "known_error": "In our tests on over 100 crystals, our DFT code's and VASP's mean charges of an element differed by 0.01 e in the median, and by about 0.3 e at most, in perchlorates, where our DFT code's match a calculation with all the electrons."}, "notes": ["A Bader charge is not an oxidation state: in a salt it's usually smaller, and in an alloy it also counts how the atoms share the space.", "Our own script averages the atoms' charges, and gives any maximum of the density on a bond between two like atoms of a non-metal or metalloid to those atoms.", "The values leave out spin–orbit coupling.", "The remaining notes are on the crystal's structure and ground state.", "Nearly all the compounds of Ra from which the hull is built are copies of like elements' compounds, so a missing competing phase is likelier than usual.", "The ground state's two gaps alone don't show whether spin–orbit coupling has inverted the bands.", "Without spin–orbit coupling, the gap in r²SCAN+rVV10 of a compound of Pb, Bi or Po can be far wider than the real one, as it is in PbTe and Bi₂Te₃."], "structure": {"cell": {"a": 4.408, "c": 29.117}, "sites": [["Ra", "3a", 0, 0, 0], ["Pb", "6c", 0, 0, 0.2111], ["As", "6c", 0, 0, 0.4083]], "relaxed_in": "r²SCAN+rVV10", "starting_structure": "a guess, made by putting other elements into another crystal's structure, with its cell estimated from like compounds, by learned potentials and a fit to DFT's volumes"}, "values": {"mean_charges_e": {"Ra": 1.32, "Pb": 0.47, "As": -1.12}, "mean_basin_volumes_Å3": {"Ra": 31.9, "Pb": 31.5, "As": 34.2}}, "ground_state": {"method": "r²SCAN+rVV10", "program": "our DFT code", "energy_above_hull_meV_per_atom": 0, "magnetic_order": "none"}, "run_times": {"this_property": ["Our DFT code, r²SCAN+rVV10 single point with Bader charges (5 atoms, 675 k-points): 39 s on 4 vCPUs (Intel Xeon)."]}}